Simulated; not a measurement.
{"formula": "Ba3V2O8", "space_group": "R-3m", "property": "point defect", "of": {"defect": "O vacancy", "site": ["O", "6c", 0, 0, 0.3276]}, "method": {"name": "HSE06 supercell at one k-point, with the atoms held where r²SCAN left them after a search in PBEsol, and corrected for its size", "program": "VASP 6.6.1, with our DFT code for the band gap and the permittivities, and pydefect 0.10.1 for the correction", "known_error": "Seven anion vacancies' levels were 0.5 eV from measured ones on average."}, "notes": ["Only the nearest neighbours are listed, so longer bonds may be left out.", "In such a compound of V, HSE06's gap may be too wide as well as too narrow, and the levels' depths err with it.", "The remaining notes are on the crystal's structure and ground state.", "In our tests on thirteen oxides of pentavalent V, the gap in r²SCAN was from 13% narrower than the measured one to 30% wider, and more often wider."], "caution": "Some of these results are doubtful; see the notes after them.", "structure": {"cell": {"a": 5.79, "c": 21.344}, "sites": [["Ba", "3a", 0, 0, 0], ["Ba", "6c", 0, 0, 0.2051], ["V", "6c", 0, 0, 0.4072], ["O", "6c", 0, 0, 0.3276], ["O", "18h", 0.161, 0.839, 0.5657]], "relaxed_in": "r²SCAN", "starting_structure": "a measured one from the Crystallography Open Database"}, "values": {"host_band_gap_eV": 5.38, "stable_charges": [2, 1, 0], "further_charges_may_be_stable": true, "transition_levels": [{"charges": "+2/+1", "above_valence_band_eV": 3.2, "below_conduction_band_eV": 2.19}, {"charges": "+1/0", "above_valence_band_eV": 3.74, "below_conduction_band_eV": 1.64}]}, "ground_state": {"method": "r²SCAN", "program": "our DFT code", "energy_above_hull_meV_per_atom": 0, "magnetic_order": "none"}, "notes_on_the_results": {"notes": ["Charges from +2 to 0 were calculated, in a supercell of 52 atoms whose images lie 9.8 Å apart. There, at one mean-value k-point, away from Γ, VASP relaxed seven defect structures with PBEsol, and then, with r²SCAN, the best at each charge that the defect held. A relaxation stops, often at its first step in the second functional, once it is predicted to gain under 4 meV more in the first or 8 meV in the second, and that gain is counted. One that runs out of steps may have up to 50 meV left. The size correction (after Kumagai and Oba) uses a static permittivity of 10 to 24 by axis. Of two sites it is on the one that is lowest at a charge of +2, by 0.38 eV in PBEsol. Its other charges were started only there, and on another site its levels may differ.", "VASP then ran HSE06 on three of the defect's structures and on the perfect cell, with the atoms held. Those are the states that were stable in r²SCAN or might become so, and the hybrid hasn't tested any other charge. The valence-band top is the perfect cell's highest level, moved by r²SCAN's step from its k-point to the true top, and the gap of 5.4 eV is HSE06's by our DFT code.", "As the Fermi level rises through the gap, the defect's charge goes from +2 to +1, then 0. (+2/+1) lies 3.20 eV above the valence-band top and 2.19 eV below the conduction-band bottom. (+1/0) lies 3.74 eV above the valence-band top and 1.64 eV below the conduction-band bottom. No negative state was found to be stable in the gap.", "Counting from the valence-band top, the study from r²SCAN's energies, in the same gap, has (+2/+1) at 3.31 eV; (+1/0) at 3.75 eV.", "At a charge of +2, one O atom nearby moves 1.7 Å, to lie between two empty sites, and then has 2 V at 1.85 Å, while 2 other O atoms move 1.1 to 1.2 Å towards the site. At a charge of +1, with one unpaired electron and 82% of the atoms' spin on one V, its nearest V (at first 1.70 Å away) moves about 0.05 Å outwards. At a charge of 0, its nearest V (at first 1.70 Å away) moves about 0.1 Å outwards.", "No run was made at a negative charge, since the search stops where PBEsol shows no level of the defect's own for more electrons, so such a state isn't ruled out."]}, "run_times": {"this_property": ["Our DFT code, r²SCAN single point (13 atoms, 4×4×4 k-mesh): 16 s on 4 vCPUs (Intel Xeon Platinum 8488C).", "Our DFT code, HSE06 single point with band energies (13 atoms, 25 k-points, bands at 3 k-points): 24 s on 16 vCPUs (AMD EPYC).", "Our DFT code, r²SCAN single point with band energies (13 atoms, 108 k-points, bands at 4 k-points): 6 s on 4 vCPUs (AMD EPYC).", "Our DFT code, r²SCAN DFPT Γ-point phonons, permittivity and Born charges with their ground state (13 atoms, 4×4×4 k-mesh, 4×4×4 k-mesh for the density and further k-points of its own for the field's response): 41 s on 4 vCPUs (AMD EPYC 9R45).", "pydefect, finite-size charge corrections, 9 runs: 2 s each on 4 vCPUs (Intel Xeon), summing to 18 s.", "Its runs, timed or not, include those on the perfect crystal, and the semilocal search for the defect's structures."]}}